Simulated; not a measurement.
{"formula": "GeSi3", "space_group": "P-4m2", "property": "a dopant's or impurity's charge states, levels and formation energy", "of": {"defect": "Zn on Ge's site"}, "series": ["Guests on Ge's site in GeSi3 (P-4m2)", "Zn on Ge's site in different crystals"], "results": {"r²SCAN": {"method": {"name": "r²SCAN supercell at one k-point, searched from several starting structures in PBEsol, corrected for its size, and set against HSE06's band edges, with the energies of the states that are stable or nearly so from a larger supercell of 96 atoms at four k-points", "program": "VASP 6.6.1 for the supercells and the alignment of the band edges, and our DFT code for the host's permittivities, gap in HSE06 and competing phases, with our own scripts for the search, the relaxations and the size correction", "known_error": "As it's run here, against 16 measured levels of s and p elements on a site (12 in Si or Ge), this method was 0.09 eV off on average, or 7% of the gap (34% at worst), where guessing mid-gap is 31% off. That passed our mark. It gave no value for 2 more. For impurities of all sorts it missed our pass mark in Ge, since it lacked over a fifth of the levels and it often mistook the change from one guest to another: 29 levels were 24% of the gap off on average, and mostly too high. The tests of the method as it's run here weren't blind: the calculation, and our rules for which values count, were refined after results on those cases had been seen, though nothing was fitted to them. Formation energies were checked only for 8 interstitial 3d metals in Si, and were 0.43 eV (16%) from measured ones on average, and mostly too low.", "formation_energies": "They are VASP's, all shifted by under 0.01 eV, which is our DFT code's difference from it on single points at a charge of −2, each with its own elements. That is because VASP's PAW files here are lighter."}, "values": {"host_band_gap_in_HSE06_eV": 0.92, "stable_charges": [0, -1, -2], "further_charges_may_be_stable": true, "transition_levels": [{"charges": "0/-1", "above_valence_band_eV": null, "below_conduction_band_eV": null}, {"charges": "-1/-2", "below_conduction_band_eV": 0.47}], "formation_energy_with_fermi_level_at_valence_band_top_eV": {"0": 2.3, "-1": 2.42, "-2": 2.88}, "formation_energy_with_fermi_level_in_mid_gap_eV": 1.96, "growth_for_these_energies": {"favours_the_defect": "most", "chemical_potentials_from_elements_at_0_K_eV": {"Zn": 0.0, "Ge": 0.0}, "in_equilibrium_with": ["the phases into which the crystal would decompose, in its place", "elemental Ge", "elemental Zn"]}, "unpaired_electrons": {"0": null, "-1": 1, "-2": 0}}, "bader_charges": {"method": "Bader's partition of r²SCAN's density in our DFT code, on VASP's structures and spins, in units of e. They are usually much smaller than formal charges.", "doubt": "For this defect, or for many in silicon, our DFT code warned of the partition, or left some electrons in basins without a nucleus. So all these charges may be far off.", "by_the_cell's_charge": {"0": {"guest": 0.04, "atom_that_it_replaces": -0.37, "nearest_neighbours": [{"element": "Si", "count": 4, "mean_charge": 0.15, "in_the_perfect_crystal": 0.16}]}, "−1": {"guest": 0.03, "atom_that_it_replaces": -0.37, "nearest_neighbours": [{"element": "Si", "count": 4, "mean_charge": 0.18, "in_the_perfect_crystal": 0.16}]}, "−2": {"guest": 0.03, "atom_that_it_replaces": -0.37, "nearest_neighbours": [{"element": "Si", "count": 4, "mean_charge": 0.24, "in_the_perfect_crystal": 0.16}]}}}, "second_code": {"method": "Our DFT code repeated the stable states in r²SCAN as single points on VASP's structures and spins, with its own PAW files and its own energies of the elements. It then searched each for a lower electronic state, with the spin free and the atoms held. The structures, the band edges, any change in a larger supercell and any hydrogen-like estimate are taken from the first calculation, so those aren't checked.", "levels_above_valence_band": {"(−1/−2)": {"dft_eV": 0.45, "difference_as_percent_of_the_gap": -0.4}}, "formation_energy_from_the_elements_in_mid_gap": {"VASP_eV": 1.96, "dft_eV": 1.96, "difference_as_percent": -0.2}, "search_by_charge": {"0": "It found no state more than 0.05 eV lower.", "−1": "It found no state more than 0.05 eV lower.", "−2": "It found no state more than 0.05 eV lower."}}}, "HSE06": {"method": {"name": "HSE06 supercell at one k-point, with the atoms relaxed from where r²SCAN left them after a search in PBEsol, and corrected for its size, with r²SCAN's changes of energy in a larger supercell of 96 atoms at four k-points", "program": "Our DFT code, after the semilocal runs in VASP 6.6.1, with our own scripts for the search, the relaxations and the size correction", "known_error": "As it's run here, against 18 measured levels of s and p elements on a site (13 in Si or Ge), this method was 0.08 eV off on average, or 9% of the gap (36% at worst), and mostly too high, where guessing mid-gap is 32% off. That passed our mark. For impurities of all sorts it missed our pass mark in Ge, since it lacked over a fifth of the levels and it often mistook the change from one guest to another: 30 levels were 24% of the gap off on average, and mostly too high. The tests of the method as it's run here weren't blind: the calculation, and our rules for which values count, were refined after results on those cases had been seen, though nothing was fitted to them."}, "values": {"host_band_gap_eV": 0.91, "stable_charges": [0, -1, -2], "transition_levels": [{"charges": "0/-1", "above_valence_band_eV": 0.25, "below_conduction_band_eV": 0.67, "doubt": "Its hole may be widely spread, which in so small a cell makes it too deep"}, {"charges": "-1/-2", "above_valence_band_eV": 0.61, "below_conduction_band_eV": 0.3, "doubt": "Its hole may be widely spread, which in so small a cell makes it too deep"}]}}, "DD-RSH-CAM": {"method": {"name": "DD-RSH-CAM supercell at one k-point, with the atoms relaxed from where r²SCAN left them after a search in PBEsol, and corrected for its size, with r²SCAN's changes of energy in a larger supercell of 96 atoms at four k-points", "program": "Our DFT code, after the semilocal runs in VASP 6.6.1, with our own scripts for the search, the relaxations and the size correction", "known_error": "As it's run here, against 16 measured levels of s and p elements on a site (13 in Si or Ge), this method was 0.10 eV off on average, or 10% of the gap (42% at worst), and mostly too high, where guessing mid-gap is 31% off. That passed our mark. It gave no value for 2 more. For impurities of all sorts it missed our pass mark in Ge, since it lacked over a fifth of the levels and it often mistook the change from one guest to another: 30 levels were 23% of the gap off on average, and mostly too high. The tests of the method as it's run here weren't blind: the calculation, and our rules for which values count, were refined after results on those cases had been seen, though nothing was fitted to them."}, "values": {"host_band_gap_eV": 0.86, "stable_charges": [0, -1, -2], "further_charges_may_be_stable": true, "transition_levels": [{"charges": "0/-1", "above_valence_band_eV": 0.29, "below_conduction_band_eV": 0.58, "doubt": "Its hole may be widely spread, which in so small a cell makes it too deep"}, {"charges": "-1/-2", "above_valence_band_eV": 0.64, "below_conduction_band_eV": 0.22, "doubt": "Its hole may be widely spread, which in so small a cell makes it too deep"}]}}}, "formation_energy_from_the_elements_in_mid_gap": {"about": "The guest comes from its element at 0 K, and any atom that it replaces returns to its own, so no compound limits their chemical potentials. The Fermi level is in the middle of HSE06's gap, and each method has its own lowest charge there. The elements have r²SCAN's structures and magnetic orders in each method, but for weak moments and moves worth under 0.05 eV, and any change that r²SCAN found in a larger supercell is added in each. Unless it's noted otherwise, the r²SCAN and rev-vdW-DF2 values are VASP's, shifted by our DFT code's difference from it on single points in r²SCAN. The HSE06 value comes from the same code and supercells as its levels, with no dispersion forces. The rev-vdW-DF2 value comes from single points in VASP on r²SCAN's structures and spins, at each charge within 0.5 eV of the lowest in r²SCAN. HSE06's and rev-vdW-DF2's formation energies haven't been checked against measurements. The charge in mid-gap is −2 in r²SCAN, −1 in HSE06, −2 in rev-vdW-DF2.", "r²SCAN": {"program": "VASP, shifted towards our DFT code", "charge": -2, "energy_eV": 1.96}, "HSE06": {"program": "our DFT code", "charge": -1, "energy_eV": 1.96, "by_charge_with_fermi_level_at_valence_band_top_eV": {"0": 2.17, "−1": 2.42, "−2": 3.03}}, "rev-vdW-DF2": {"program": "VASP, shifted towards our DFT code", "charge": -2, "energy_eV": 1.76}, "agreement": {"on_the_sign": "they agree", "spread_eV": 0.2, "spread_as_percent_of_the_mean_size": 11}}, "explaining_quantities": {"about": "These are for the first supercell, and the charges that came out stable, except those whose energy is only an estimate. Each functional relaxes from the last one's structure, and stops once it's predicted to gain under 8 meV more (16 in r²SCAN, after its first step), so distances may be a few hundredths of an Å off its own minimum, or still the last one's. One k-point can split bonds that should be equal, by as much as 6% for a soft centre in a narrow gap, and so a splitting of that size doesn't show a real distortion. A guest's move off its site may be false too. Orbitals are Kohn–Sham ones at the supercell's one k-point, which misses the band edges, and count from that functional's own valence-band top with no correction for the cell's charge, so they aren't transition levels. The nearest atoms needn't all be bonded.", "host_band_edges_on_r²SCAN's_structure_with_the_mean_potentials_aligned": {"r²SCAN": {"valence_band_top_eV": 0.0, "conduction_band_bottom_eV": 0.57}, "HSE06": {"valence_band_top_eV": -0.23, "conduction_band_bottom_eV": 0.69}}, "host_static_permittivity_in_r²SCAN_principal_values": [12.4, 12.4, 12.4], "r²SCAN": {"moments_and_shares": "within VASP's atomic spheres", "nearest_atoms_of_the_replaced_atom_Å": {"Si": [2.39, 2.39, 2.4, 2.4]}, "by_charge": {"0": {"is_settled": false, "no_atom_moved_in_this_functional": true, "nearest_atoms_Å": {"Si": [2.31, 2.32, 2.41, 2.41]}, "guest_off_its_site_Å": 0.08, "largest_move_of_a_host_atom_Å": 0.11, "the_cell's_moment_μB": 0, "highest_filled_orbital": {"eV": -0.28, "percent_on_the_guest": 16}, "lowest_empty_orbital": {"eV": 0.26, "percent_on_the_guest": 10}}, "-1": {"no_atom_moved_in_this_functional": true, "nearest_atoms_Å": {"Si": [2.33, 2.33, 2.37, 2.37]}, "guest_off_its_site_Å": 0.04, "largest_move_of_a_host_atom_Å": 0.08, "the_cell's_moment_μB": 1, "moment_on_the_guest_μB": 0.06, "highest_filled_orbital": {"eV": 0.11, "percent_on_the_guest": 10}, "lowest_empty_orbital": {"eV": 0.36, "percent_on_the_guest": 12}}, "-2": {"no_atom_moved_in_this_functional": true, "nearest_atoms_Å": {"Si": [2.32, 2.32, 2.33, 2.33]}, "guest_off_its_site_Å": 0.01, "largest_move_of_a_host_atom_Å": 0.08, "the_cell's_moment_μB": 0, "highest_filled_orbital": {"eV": 0.23, "percent_on_the_guest": 12}, "lowest_empty_orbital": {"eV": 1.25, "percent_on_the_guest": 1}}}}, "HSE06": {"moments_and_shares": "Hirshfeld's and Voronoi's, in our DFT code", "nearest_atoms_of_the_replaced_atom_Å": {"Si": [2.39, 2.39, 2.4, 2.4]}, "by_charge": {"0": {"nearest_atoms_Å": {"Si": [2.34, 2.34, 2.44, 2.45]}, "guest_off_its_site_Å": 0.09, "largest_move_of_a_host_atom_Å": 0.11, "the_cell's_moment_μB": 0, "highest_filled_orbital": {"eV": -0.28, "percent_on_the_guest": 12}, "lowest_empty_orbital": {"eV": 0.54, "percent_on_the_guest": 9}}, "-1": {"nearest_atoms_Å": {"Si": [2.35, 2.35, 2.4, 2.41]}, "guest_off_its_site_Å": 0.04, "largest_move_of_a_host_atom_Å": 0.07, "the_cell's_moment_μB": 1, "moment_on_the_guest_μB": 0.12, "highest_filled_orbital": {"eV": 0.09, "percent_on_the_guest": 7}, "lowest_empty_orbital": {"eV": 0.69, "percent_on_the_guest": 11}}, "-2": {"nearest_atoms_Å": {"Si": [2.35, 2.35, 2.35, 2.36]}, "guest_off_its_site_Å": 0.01, "largest_move_of_a_host_atom_Å": 0.06, "the_cell's_moment_μB": 0, "highest_filled_orbital": {"eV": 0.22, "percent_on_the_guest": 10}, "lowest_empty_orbital": {"eV": 1.62, "percent_on_the_guest": 1}}}}, "DD-RSH-CAM": {"moments_and_shares": "Hirshfeld's and Voronoi's, in our DFT code", "nearest_atoms_of_the_replaced_atom_Å": {"Si": [2.39, 2.39, 2.4, 2.4]}, "by_charge": {"+1": {"is_settled": false, "nearest_atoms_Å": {"Si": [2.42, 2.44, 2.46, 2.47]}, "guest_off_its_site_Å": 0.01, "largest_move_of_a_host_atom_Å": 0.14, "the_cell's_moment_μB": 1, "moment_on_the_guest_μB": 0.15, "highest_filled_orbital": {"eV": -0.39, "percent_on_the_guest": 9}, "lowest_empty_orbital": {"eV": 0.29, "percent_on_the_guest": 13}}, "0": {"nearest_atoms_Å": {"Si": [2.36, 2.36, 2.48, 2.49]}, "guest_off_its_site_Å": 0.1, "largest_move_of_a_host_atom_Å": 0.14, "the_cell's_moment_μB": 0, "highest_filled_orbital": {"eV": -0.25, "percent_on_the_guest": 12}, "lowest_empty_orbital": {"eV": 0.6, "percent_on_the_guest": 8}}, "-1": {"nearest_atoms_Å": {"Si": [2.36, 2.36, 2.41, 2.42]}, "guest_off_its_site_Å": 0.04, "largest_move_of_a_host_atom_Å": 0.07, "the_cell's_moment_μB": 1, "moment_on_the_guest_μB": 0.11, "highest_filled_orbital": {"eV": 0.11, "percent_on_the_guest": 7}, "lowest_empty_orbital": {"eV": 0.72, "percent_on_the_guest": 10}}, "-2": {"nearest_atoms_Å": {"Si": [2.36, 2.36, 2.37, 2.37]}, "guest_off_its_site_Å": 0.01, "largest_move_of_a_host_atom_Å": 0.05, "the_cell's_moment_μB": 0, "highest_filled_orbital": {"eV": 0.25, "percent_on_the_guest": 9}, "lowest_empty_orbital": {"eV": 1.52, "percent_on_the_guest": 1}}}}}, "structure": {"host": {"relaxed_in": "r²SCAN", "relaxed_by": "our DFT code", "cell": {"a": 3.886, "c": 5.493}, "sites": [["Ge", "1a", 0, 0, 0], ["Si", "1c", 0.5, 0.5, 0.5], ["Si", "2g", 0, 0.5, 0.2549]], "starting_structure": "an ordered model of a disordered alloy, made by putting other elements into a structure from the Materials Project or the Crystallography Open Database and relaxing it with the learned potential PET-OMat"}, "defect_in_r²SCAN": {"supercell_vectors_Å": [[-3.886, -7.771, -5.493], [3.886, -7.771, 5.493], [-7.771, 3.886, 5.493]], "the_16_nearest_atoms_from_the_guest_by_charge_Å": {"0, not settled": [["Si", 1.91, 0.0, -1.3], ["Si", -1.91, -0.01, -1.31], ["Si", 0.0, -1.86, 1.53], ["Si", 0.0, 1.85, 1.54], ["Ge", -0.01, 3.79, 0.06], ["Ge", 0.01, -3.8, 0.07], ["Si", -1.97, 1.91, -2.69], ["Si", 1.96, 1.91, -2.69], ["Si", 1.97, -1.92, -2.69], ["Si", -1.96, -1.93, -2.7], ["Ge", -3.88, -0.02, 0.02], ["Ge", 3.88, 0.01, 0.04], ["Si", -1.94, -1.94, 2.83], ["Si", -1.94, 1.95, 2.83], ["Si", 1.94, -1.95, 2.83], ["Si", 1.95, 1.96, 2.83]], "-1": [["Si", -1.89, -0.01, -1.35], ["Si", 1.9, 0.01, -1.35], ["Si", 0.0, -1.87, 1.45], ["Si", 0.0, 1.87, 1.46], ["Ge", -0.02, 3.82, 0.04], ["Ge", 0.01, -3.83, 0.05], ["Si", -1.97, 1.91, -2.72], ["Si", 1.96, 1.92, -2.72], ["Si", 1.97, -1.91, -2.72], ["Si", -1.96, -1.92, -2.72], ["Ge", 3.87, 0.01, 0.01], ["Ge", -3.87, -0.01, -0.02], ["Si", -1.93, -1.95, 2.78], ["Si", 1.92, -1.96, 2.79], ["Si", -1.93, 1.96, 2.78], ["Si", 1.93, 1.97, 2.79]], "-2": [["Si", 0.0, 1.88, 1.36], ["Si", 0.0, -1.89, 1.36], ["Si", -1.87, -0.01, -1.39], ["Si", 1.88, 0.0, -1.39], ["Ge", -0.02, 3.86, 0.03], ["Ge", 3.86, 0.02, -0.03], ["Ge", 0.0, -3.86, 0.03], ["Ge", -3.86, -0.01, -0.06], ["Si", -1.92, -1.96, 2.73], ["Si", -1.92, 1.96, 2.73], ["Si", 1.9, -1.97, 2.73], ["Si", -1.97, 1.91, -2.75], ["Si", 1.95, 1.92, -2.75], ["Si", 1.9, 1.98, 2.74], ["Si", 1.96, -1.91, -2.75], ["Si", -1.97, -1.92, -2.75]]}}}, "notes": {"on all the methods": ["Charges from +2 to −2 were calculated, in a supercell of 48 atoms whose images lie 10.3 Å apart. There, at one mean-value k-point, away from Γ, VASP relaxed 32 defect structures with PBEsol, and then, with r²SCAN, the best at each charge that the defect held. A relaxation stops, often at its first step in the second functional, once it is predicted to gain under 4 meV more in the first or 8 meV in the second (16 after its first step), and that gain is counted. One that runs out of steps may have up to 50 meV left. The size correction (after Kumagai and Oba) uses a static permittivity of 12.4. Of the structures in PBEsol, 16 began from random distortions, at charges of +1, 0, −1 and −2. Where PBEsol left other forms near the best there, the lowest few were relaxed in r²SCAN too. That stage found no clearly lower state that is counted.", "Only the nearest neighbours are listed, so longer bonds may be left out.", "Every value leaves out spin–orbit coupling, which in r²SCAN narrows the host's gap by 0.04 eV (7%).", "The host was relaxed with its symmetry kept. On a coarser k-mesh that both codes took, VASP's gap with the supercell's PAW files differs from our DFT code's in HSE06 by +0.010 eV (+1.1%), and in DD-RSH-CAM by +0.031 eV (+3.5%).", "DD-RSH-CAM's share of exact exchange comes from the electronic permittivity in r²SCAN, and wasn't made self-consistent. Fitted to the screening in the random-phase approximation on r²SCAN's bands, its inverse range is 1.23 Å⁻¹.", "The search can still miss a lower structure. In 91 settled defects of a random sample, twelve further random starting structures at each charge that they held lowered the least energy at some Fermi level by over 0.1 eV in 11, in r²SCAN's first supercell. The median of those falls was 0.4 eV (17% of the gap), and the largest 1.9 eV. Counting unstable charges too, 27 of 424 states fell by over 0.1 eV. This record's values include no such further random structures.", "To scale any error here, 0.1 eV is 11% of this crystal's gap in HSE06. The tests and other runs of ours that the methods' notes cite mostly used earlier builds of the programs."], "on r²SCAN": ["Aligned by the mean electrostatic potential, HSE06's valence-band top lies 0.23 eV below r²SCAN's, and its conduction-band bottom 0.12 eV above r²SCAN's, whose gap is 0.57 eV with the supercell's settings. Unless it is said below, a deep level stays put while those edges move, so its depth changes by that edge's shift.", "With r²SCAN, VASP also relaxed the states that are stable or nearly so in a larger supercell, of 96 atoms whose images lie 13.5 Å apart, and corrected them likewise. That changed their energies by +0.18 eV at +1, +0.30 eV at 0, +0.13 eV at −1 and −0.05 eV at −2. In that cell they and the perfect crystal were last relaxed with four k-points in place of one, which by itself changed their energies by up to 0.01 eV, except that a state with a trapped or a widely spread carrier kept one, and takes that change from a state without it. The results include those changes, while the structures and the relaxation that follows a capture are the first cell's. Any other charge takes the change of the nearest one that was repeated. Counting from the valence-band top, the first cell alone gave (0/−1) at 0.30 eV; (−1/−2) at 0.64 eV. Not all of that is settled. A still larger cell might move (0/−1), (−1/−2) and the formation energy by up to as much again, either way.", "At a charge of 0 and −1 the hole has a wide orbital made of the band's own states, so that hole's energy is counted from the valence-band top, and moves with it from r²SCAN to HSE06. It isn't clear whether one of its orbitals shifts with a band edge from r²SCAN to HSE06, which leaves its donor level and its acceptor level unsettled.", "At a charge of −2, it has 4 Si at 2.33 Å, where Ge had 4 Si at 2.39 Å. At a charge of −1, with one unpaired electron and 52% of the atoms' spin on two Si, one Zn and two Ge, it has 4 Si at 2.33 to 2.37 Å, where Ge had 4 Si at 2.39 Å. At a charge of 0, it has 4 Si at 2.31 to 2.41 Å, where Ge had 4 Si at 2.39 Å.", "These energies put the crystal 8 meV per atom above its competing phases of other formulas, which is within the functional's error, so it is taken as level with them, which narrows the chemical potentials' range or fixes them.", "The following capture's numbers are only for information, and aren't settled, since a carrier has a wide orbital, which so small a cell confines. At a charge of −1 the defect can capture an electron from the conduction-band bottom, which frees 0.47 eV. The atoms then move, by 0.9 amu^½ Å in mass-weighted distance, and give 0.08 eV to phonons, so the emission peaks at 0.39 eV. They relax too little within the cell for the phonons' energy to be told from noise, but by a classical estimate the band is 0.15 eV wide at half its height at 300 K. As it came, that energy is 41 meV, for a Huang–Rhys factor of 2.0, which is only for information. The two states' parabolas cross 0.46 eV up, which is the classical barrier to capture without light. Any error in HSE06's gap passes into these energies.", "The spin isn't settled, since in the first supercell, with two unpaired electrons the charge of 0 lies only about 0.10 eV higher than with none.", "These numbers aren't settled, and are only for information. With the Fermi level at the valence-band top, the formation energy came out at 3.14 eV at a charge of +2. Counted from the valence-band top, the runs put the level (0/−1) at 0.12 eV.", "With the Fermi level at the valence-band top, the formation energy is 2.48 eV at a charge of +1. By these runs that charge is never stable, and in a larger cell the defect may not keep it.", "The chemical potentials rest on energies at 0 K in r²SCAN, by our DFT code, of the elements, the host and any competing phases, each relaxed within its symmetry and searched for lower magnetic states in small cells. Those phases were picked from lists of known and predicted crystals by earlier calculations and learned potentials' estimates, so one may have been missed. Unmeasured cells that seem to be only the host with a little of the guest weren't counted."], "on HSE06": ["Our DFT code then relaxed the perfect cell and seven of the defect's structures in HSE06, on the same lattice. The perfect cell's atoms hardly moved. The valence-band top and the gap of 0.91 eV are HSE06's by our DFT code for the crystal's own cell, whose atoms were relaxed likewise, but on a k-mesh and with its symmetry kept. That narrowed the gap by 0.01 eV.", "A carrier is widely spread in the hybrid. In so small a cell such a hole's exchange with itself and the size correction tend to make its level too deep, and it may really be shallow.", "At each structure's end our DFT code searched for a lower electronic state, with the net spin free. The atoms were held in that search, so it can miss a state that is lower only once they have moved. For the states that count it found none more than 0.03 eV lower.", "With r²SCAN, VASP also relaxed the states that are stable or nearly so in a larger supercell, of 96 atoms whose images lie 13.5 Å apart, and corrected them likewise. That changed their energies by +0.18 eV at +1, +0.30 eV at 0, +0.13 eV at −1 and −0.05 eV at −2. In that cell they and the perfect crystal were last relaxed with four k-points in place of one, which by itself changed their energies by up to 0.01 eV, except that a state with a trapped or a widely spread carrier kept one, and takes that change from a state without it. HSE06 wasn't run in that cell, and its energies at those charges are given the same changes. A still larger cell might move a level by up to as much again, either way. Any other charge takes the change of the nearest one that was repeated.", "As the Fermi level rises through the gap, the defect's charge goes from 0 to −1, then −2. (0/−1) lies 0.25 eV above the valence-band top and 0.67 eV below the conduction-band bottom. (−1/−2) lies 0.61 eV above the valence-band top and 0.30 eV below the conduction-band bottom. No positive state was found to be stable in the gap (though the crossing (+1/0) lies only 0.03 eV inside the valence band).", "Counting from the valence-band top, the study from r²SCAN's energies, in HSE06's gap of 0.92 eV on r²SCAN's structure, has (0/−1) at 0.12 eV; (−1/−2) at 0.46 eV. Not all of that study's levels are settled.", "At a charge of −2, it has 4 Si at 2.35 Å, where Ge had 4 Si at 2.39 Å. At a charge of −1, with one unpaired electron and 43% of the atoms' spin on two Si and one Zn, it has 4 Si at 2.35 to 2.41 Å, where Ge had 4 Si at 2.39 Å. At a charge of 0, it has 4 Si at 2.34 to 2.45 Å, where Ge had 4 Si at 2.39 Å.", "The defect's own relaxation in HSE06 gained 0.04 eV at +2, 0.03 eV at +1, 0.04 eV at 0, 0.03 eV at −1 and 0.02 eV at −2. At a charge of 0 a carrier has a wide orbital, which in so small a cell gains up to 0.13 eV too much by exchange with itself, so it may be bound that much less.", "The following capture's numbers are only for information, and aren't settled, since a carrier has a wide orbital, which so small a cell confines. At a charge of −2 the defect can capture a hole from the valence-band top, which frees 0.61 eV. The atoms then move, by 1.1 amu^½ Å in mass-weighted distance, and give 0.10 eV to phonons, so the emission peaks at 0.51 eV. By the forces that set off that motion, the phonons' mean energy is 39 meV, and so the Huang–Rhys factor is 2.5. That makes the band 0.15 eV wide at half its height in the cold, and 0.18 eV at 300 K. The two states' parabolas cross 0.66 eV up, which is the classical barrier to capture without light. Any error in HSE06's gap passes into these energies."], "on DD-RSH-CAM": ["Our DFT code then relaxed the perfect cell and seven of the defect's structures in DD-RSH-CAM, on the same lattice. The perfect cell's atoms hardly moved. The valence-band top and the gap of 0.86 eV are DD-RSH-CAM's by our DFT code for the crystal's own cell, whose atoms were relaxed likewise, but on a k-mesh and with its symmetry kept. That narrowed the gap by 0.03 eV. DD-RSH-CAM's share of exact exchange falls from 100% at short range to 8% at long range, which is the inverse of the crystal's electronic permittivity, and is half way between at 0.4 Å.", "A carrier is widely spread in the hybrid. In so small a cell such a hole's exchange with itself and the size correction tend to make its level too deep, and it may really be shallow. The levels beside a charge of +1 aren't settled.", "A charge of +1 isn't counted, since its last carriers are probably the band's own, which only so small a cell holds near the defect.", "At each structure's end our DFT code searched for a lower electronic state, with the net spin free. The atoms were held in that search, so it can miss a state that is lower only once they have moved. For the states that count it found none more than 0.03 eV lower.", "With r²SCAN, VASP also relaxed the states that are stable or nearly so in a larger supercell, of 96 atoms whose images lie 13.5 Å apart, and corrected them likewise. That changed their energies by +0.18 eV at +1, +0.30 eV at 0, +0.13 eV at −1 and −0.05 eV at −2. In that cell they and the perfect crystal were last relaxed with four k-points in place of one, which by itself changed their energies by up to 0.01 eV, except that a state with a trapped or a widely spread carrier kept one, and takes that change from a state without it. DD-RSH-CAM wasn't run in that cell, and its energies at those charges are given the same changes. A still larger cell might move a level by up to as much again, either way. Any other charge takes the change of the nearest one that was repeated.", "As the Fermi level rises through the gap, the defect's charge seems to go from +1 to 0, then −1, then −2. (+1/0) isn't settled, and came out 0.02 eV above the valence-band top and 0.84 eV below the conduction-band bottom. (0/−1) lies 0.29 eV above the valence-band top and 0.58 eV below the conduction-band bottom. (−1/−2) lies 0.64 eV above the valence-band top and 0.22 eV below the conduction-band bottom.", "Counting from the valence-band top, the study from r²SCAN's energies, in HSE06's gap of 0.9 eV, has (0/−1) at 0.12 eV; (−1/−2) at 0.46 eV. That puts (0/−1) 0.80 eV and (−1/−2) 0.47 eV below HSE06's conduction-band bottom. Not all of that study's levels are settled.", "At a charge of −2, it has 4 Si at 2.37 Å, where Ge had 4 Si at 2.39 Å. At a charge of −1, with one unpaired electron and 41% of the atoms' spin on two Si and one Zn, it has 4 Si at 2.36 to 2.42 Å, where Ge had 4 Si at 2.39 Å. At a charge of 0, it has 4 Si at 2.36 to 2.49 Å, where Ge had 4 Si at 2.39 Å. At a charge of +1, with one unpaired electron and 50% of the atoms' spin on two Si and one Zn, it has 4 Si at 2.42 to 2.47 Å, where Ge had 4 Si at 2.39 Å.", "The defect's own relaxation in DD-RSH-CAM gained 0.07 eV at +2, 0.05 eV at +1, 0.07 eV at 0, 0.06 eV at −1 and 0.04 eV at −2. At a charge of +1 a carrier has a wide orbital, which in so small a cell gains up to 0.16 eV too much by exchange with itself, so it may be bound that much less.", "The following capture's numbers are only for information, and aren't settled, since a carrier has a wide orbital, which so small a cell confines. At a charge of 0 the defect can capture an electron from the conduction-band bottom, which frees 0.58 eV. The atoms then move, by 1.1 amu^½ Å in mass-weighted distance, and give 0.07 eV to phonons, so the emission peaks at 0.51 eV. They relax too little within the cell for the phonons' energy to be told from noise, but by a classical estimate the band is 0.14 eV wide at half its height at 300 K. As it came, that energy is 43 meV, for a Huang–Rhys factor of 1.6, which is only for information. The two states' parabolas cross 0.96 eV up, which is the classical barrier to capture without light. Any error in DD-RSH-CAM's gap passes into these energies.", "That near the conduction-band bottom, and at so high a charge, (−1/−2) may not lie in the gap at all, given the error of the correction for the cell's size."]}, "run_times": ["HSE06 single point, with a search for lower states, in our DFT code, 2 runs (48 atoms): 114 to 181 s each on 8 vCPUs (Intel Xeon).", "HSE06 relaxation, with a search for lower states, in our DFT code, 8 runs (48 atoms): 33 to 1,046 s each on 8 vCPUs (AMD EPYC, Intel Xeon).", "HSE06 band edges of the host in our DFT code (4 atoms): 4 s on 16 vCPUs (AMD EPYC).", "HSE06 relaxation of the host's own cell in our DFT code (4 atoms): 11 s on 8 vCPUs (Intel Xeon).", "HSE06 band edges of the host in our DFT code (4 atoms): 14 s on 8 vCPUs (Intel Xeon).", "DD-RSH-CAM single point, with a search for lower states, in our DFT code, 2 runs (48 atoms): 114 to 129 s each on 8 vCPUs (Intel Xeon).", "DD-RSH-CAM relaxation, with a search for lower states, in our DFT code, 8 runs (48 atoms): 73 to 525 s each on 8 vCPUs (AMD EPYC, Intel Xeon).", "DD-RSH-CAM band edges of the host in our DFT code (4 atoms): 4 s on 16 vCPUs (AMD EPYC).", "DD-RSH-CAM relaxation of the host's own cell in our DFT code (4 atoms): 11 s on 8 vCPUs (AMD EPYC).", "DD-RSH-CAM band edges of the host in our DFT code (4 atoms): 12 s on 8 vCPUs (Intel Xeon).", "HSE06 single point of a reference in our DFT code, 2 runs (2 atoms): 15 to 16 s each on 8 vCPUs (AMD EPYC).", "r²SCAN single point, with a search for lower states, in our DFT code, 4 runs (48 atoms): 22 to 78 s each on 8 vCPUs (AMD EPYC, Intel Xeon).", "r²SCAN single point of a reference in our DFT code, 2 runs (2 atoms): 3 to 4 s each on 8 vCPUs (AMD EPYC)."]}